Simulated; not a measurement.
{"formula": "K2Pu2ZrSe6", "space_group": "C2/m", "property": "electric field gradients and quadrupole couplings", "method": {"name": "r²SCAN+rVV10", "program": "dft", "known_error": "In our tests on 74 crystals, none a known magnet or with a U, 83 quadrupole couplings lay typically 10% from the measured ones, but small ones can be far off, and in four salts with nearly degenerate d orbitals Fe's Mössbauer splittings were mostly 1.6 to 3 times too large."}, "notes": ["The gradients are for atoms at rest. Vzz is the tensor's principal value of largest size. A coupling is the size of eQVzz/h, for the isotope's tabulated quadrupole moment Q (Stone, IAEA, INDC(NDS)-0833, 2021). A site's number counts its element's sites in the structure's order.", "Spin–orbit coupling is left out, which can move the gradients at and beside Pu. In our tests it moved some heavy elements' by next to nothing, and Bi's in Bi₂Se₃ by over half.", "The gradients are those of the magnetic state, whose order, uneven filling of the orbitals or slight distortion can give a site a gradient or an asymmetry that the structure's symmetry forbids. Where it makes a site's atoms differ, the largest is given. An NQR line leaves out the hyperfine field of that order, which would split it.", "The remaining notes are on the crystal's structure and ground state.", "A partly filled 5f shell has several states in r²SCAN, and a calculation can end in one that is up to 0.1 eV per atom above the lowest, with another gap and another ranking of the magnetic orders.", "r²SCAN puts the filled 5f levels of plutonium too high and the empty ones too low, so the real gap may be much wider than r²SCAN's.", "r²SCAN+rVV10 can choose the wrong magnetic order, or give one to a crystal that really has none."], "caution": "Some of these results are doubtful; see the notes after them.", "values": {"sites": {"K": {"Vzz_1e21_V_per_m2": -1.26, "asymmetry": 0.14, "Vzz_axis": "at 48° to its shortest bond (to Se)", "isotope": "39K", "quadrupole_coupling_size_MHz": 1.84, "highest_NQR_line_MHz": 0.925}, "Pu": {"Vzz_1e21_V_per_m2": null}, "Zr": {"Vzz_1e21_V_per_m2": 0.95, "asymmetry": 0.83, "isotope": "91Zr", "quadrupole_coupling_size_MHz": 4.04, "highest_NQR_line_MHz": 1.1}, "Se1": {"Vzz_1e21_V_per_m2": 2.29, "asymmetry": 0.42}, "Se2": {"Vzz_1e21_V_per_m2": 3.98, "asymmetry": 0.53}}}, "structure": {"cell": {"a": 7.231, "b": 12.281, "c": 8.008, "beta": 107.86}, "sites": [["K", "4g", 0, 0.1714, 0], ["Pu", "4h", 0, 0.3333, 0.5], ["Zr", "2c", 0, 0, 0.5], ["Se", "4i", 0.2415, 0, 0.298], ["Se", "8j", 0.2274, 0.1563, 0.7039]], "relaxed_in": "r²SCAN+rVV10", "starting_structure": "a calculated one from the Alexandria database"}, "ground_state": {"method": "r²SCAN+rVV10", "program": "dft", "energy_above_hull_meV_per_atom": 16, "magnetic_order": "ferromagnetic", "kind_of_order_is_decided_in_this_method": false}, "notes_on_the_results": {"notes": ["In 10²¹ V/m², Vzz comes out as +14.4 (asymmetry 0.20) at Pu. That isn't given as a value, since the f shell may be partly filled, and this calculation can't be relied on for which of its orbitals are filled.", "Where the asymmetry is near 1, Vzz's sign and axis say little.", "The remaining notes are on the crystal's structure and ground state.", "The ground state's moments on plutonium are the spins alone, without the orbital moments that spin–orbit coupling brings. The real moments on plutonium, and their order, may be quite different, or they may vanish.", "The magnetic order is undecided, since the lowest states are too close to rank with confidence."]}, "run_times": {"this_property": ["r²SCAN+rVV10 single point with electric field gradients (11 atoms, 192 k-points, spin-polarised): 2.4 min on 16 vCPUs (Intel Xeon)."]}}